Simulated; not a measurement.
{"formula": "TaNi3Se4", "space_group": "P-43m", "property": "Bader charges", "method": {"name": "r²SCAN, with Bader's analysis of the density", "program": "our DFT code", "known_error": "In our tests on over 100 crystals, our DFT code's and VASP's mean charges of an element differed by 0.01 e in the median, and by about 0.3 e at most, in perchlorates, where our DFT code's match a calculation with all the electrons."}, "notes": ["A Bader charge is not an oxidation state: in a salt it's usually smaller, and in an alloy it also counts how the atoms share the space.", "Our own script averages the atoms' charges, and gives any maximum of the density on a bond between two like atoms of a non-metal or metalloid to those atoms.", "Electrons between the atoms, as in an electride, count as an atom's unless the density has a maximum there.", "The values leave out spin–orbit coupling.", "The remaining notes are on the crystal's structure and ground state.", "Without a U, r²SCAN can turn an insulating sulfide or selenide with moments into a metal, as r²SCAN did GaV₄S₈ in our tests, though most such metals had no gap in HSE06 either.", "r²SCAN can give a metal moments that are too large, or that the real one lacks, and can choose the wrong order."], "structure": {"cell": {"a": 5.518}, "sites": [["Ni", "3c", 0, 0.5, 0.5], ["Ta", "1b", 0.5, 0.5, 0.5], ["Se", "4e", 0.2444, 0.2444, 0.2444]], "relaxed_in": "r²SCAN", "starting_structure": "a calculated one from the Alexandria database"}, "values": {"mean_charges_e": {"Ni": 0.31, "Ta": 1.57, "Se": -0.63}, "mean_basin_volumes_Å3": {"Ni": 14.3, "Ta": 14.1, "Se": 27.8}}, "ground_state": {"method": "r²SCAN", "program": "our DFT code", "energy_above_hull_meV_per_atom": 61, "magnetic_order": "ferromagnetic"}, "run_times": {"this_property": ["Our DFT code, r²SCAN single point with Bader charges (8 atoms, 256 k-points, spin-polarised): 42 s on 4 vCPUs (AMD EPYC)."]}}